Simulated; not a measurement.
{"formula": "Zn0.622Pb0.378S", "space_group": "F-43m", "property": "random alloy", "of": {"alloy": "Zn1-xPbxS", "x": 0.378}, "method": {"name": "r²SCAN on a special quasirandom cell of 90 atoms, at 0 K and without the entropy of mixing; the gap is HSE06's without spin–orbit coupling, self-consistent on one k-point, plus what a dense mesh adds in the end members, and with degenerate band edges averaged", "program": "The DFT code, and icet 4.0 for the arrangement", "known_error": "In our tests on 14 alloys of tetrahedral semiconductors, the gap (with spin–orbit coupling, where that was calculated) was on average 0.2 eV narrower than the measured one (mostly at low temperature)."}, "notes": ["The distances are means over each shared site's 4 nearest atoms in the structure that is given, and leave out any bond that the cell has formed since.", "The formation energy is relative to fcc Pb, hcp Zn and orthorhombic S₈.", "Our list of phases has no other structure of this formula, so none was compared."], "caution": "Some of these results are doubtful; see the notes after them.", "structure": {"cell": {"a": 5.72}, "sites": [[{"Zn": 0.622, "Pb": 0.378}, "4a", 0, 0, 0], ["S", "4c", 0.25, 0.25, 0.25]], "relaxed_in": "r²SCAN", "starting_structure": "one between the relaxed ZnS and PbS, both begun in the structure of ZnS, which is a measured one from the Crystallography Open Database"}, "values": {"band_gap_eV": 1.66, "band_gap_with_spin_orbit_eV": null, "gap_type": null, "bowing_at_this_x_eV": null, "end_members_gaps_in_this_structure_eV": {"ZnS": 3.38, "PbS": 1.29}, "mixing_energy_meV_per_atom": 46.1, "interaction_parameter_eV_per_shared_site": 0.392, "formation_energy_eV_per_atom": -0.722, "density_g_per_cm3": 5.39, "volume_Å3_per_atom": 23.25, "volume_above_vegards_law_percent": -6.4, "mean_lengths_of_the_given_structures_bonds_Å": {"Zn–S": 2.37, "Pb–S": 2.88}}, "ground_state": {"method": "r²SCAN", "program": "dft", "energy_above_hull_meV_per_atom": 140}, "notes_on_the_results": {"notes": ["The cell didn't keep the structure that is given, since its atoms moved up to 1.4 Å from their sites and it was strained by 6%, so its values are those of a distorted form.", "The valence top has only 3% of its weight at Γ and the conduction bottom has only 4% of its weight at Γ, unlike an end member's, so the gap counts as neither direct nor indirect. It may be narrower in a larger cell.", "The gap with spin–orbit coupling has no value, since the valence top's levels lie 0.18 eV apart in this cell, and the coupling moves them differently. Taken as it stands, the coupling's change of −0.15 eV would give 1.51 eV.", "The bowing has no value, since a band edge is unlike the end members'. Taken as they stand, the gaps would give 10.15 eV.", "That figure is of the gap at Γ, which is 3.38 eV in ZnS and 5.14 in PbS.", "By a learned potential, PbS would distort in this structure and gain 124 meV per atom. Its energy and volume leave that out, while the alloy's cell was free to distort, so the mixing energy may be too low, and the departure from Vegard's law may be the distortion's.", "Among measured and predicted phases the hull is of ZnS (F-43m) and PbS (Fm-3m), and lies 94 meV per atom below the end members in this structure, from which the mixing energy is taken.", "The structure is the supercell's average, in ZnS's symmetry, and the atoms lie up to 1.44 Å from its sites. A learned potential took the relaxation's first steps, and DFT finished it."]}, "run_times": {"this_property": ["r²SCAN single point, 6 runs (2 atoms): from 5 s (6×6×6 k-mesh, spin-polarised) to 9 s (360 k-points) on 4 vCPUs, summing to 37 s.", "r²SCAN relaxation, 5 runs (2 atoms): from 4 s (6×6×6 k-mesh, 4 steps) to 7 s (9×9×9 k-mesh, 5 steps) on 4 vCPUs, summing to 26 s.", "r²SCAN relaxation (90 atoms, 2×2×2 k-mesh, 13 steps): 5.1 min on 16 vCPUs (AMD EPYC).", "r²SCAN single point with band energies, 6 runs (2 atoms): from 4 s (6×6×6 k-mesh, bands at 2 k-points) to 5 s (45 k-points, bands at 3 k-points) on 4 vCPUs, summing to 28 s.", "r²SCAN single point with band energies (90 atoms, 1 k-point, bands at 4 k-points): 28 s on 16 vCPUs (AMD EPYC).", "The learned potential PET-MAD, first guess at the structure, which DFT may not use (2 atoms): 15 s on 4 vCPUs (AMD EPYC).", "The learned potential PET-MAD, relaxations of the shaken end members, with the choice of their supercell (90 atoms): 3.7 min on 4 vCPUs (AMD EPYC).", "HSE06 single point with band energies, 4 runs (2 atoms, bands at 3 k-points): from 6 s to 12 s (both of those: 6×6×6 k-mesh) on 16 vCPUs (AMD EPYC), summing to 36 s.", "icet and the learned potential PET-MAD, search for a special quasirandom structure, and its relaxation to start DFT from (90 atoms): 2.2 min on 4 vCPUs (AMD EPYC).", "r²SCAN+SOC single point with band energies, 2 runs (2 atoms, 45 k-points, bands at 3 k-points): 5 to 7 s each on 4 vCPUs (AMD EPYC).", "r²SCAN+SOC single point with band energies (90 atoms, 1 k-point, bands at 1 k-point): 83 s on 16 vCPUs (AMD EPYC).", "HSE06 single point with unfolded bands (90 atoms, 1 k-point, bands at 2 k-points): 37 min on 16 vCPUs (AMD EPYC).", "Together these used 12 vCPU-hours.", "Its runs, timed or not, include those on its pure end members."]}}